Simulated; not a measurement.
{"formula": "RbBiMnI6", "space_group": "P312", "property": "magnetocrystalline anisotropy and orbital moments", "method": {"name": "r²SCAN with spin–orbit coupling, in the projected form, by second variation", "program": "dft", "known_error": "On insulators with first-row d³ or high-spin d⁵ ions in our tests, it missed the measured anisotropy by up to 0.35 meV per magnetic atom. On eight of those in the DFT code, second variation missed by up to 0.13 meV, which was half of that crystal's measured value, and gave the wrong sign for one with a tiny anisotropy. r²SCAN has no unique form for spins that can tilt. On 60 random magnets with small cells, in the DFT code but with older PAW data and coarser k-meshes, the spin–orbit part in its multicollinear form, which we trust less, differed from the projected form's by a median of 21%, and had the other sign for 6. In the projected form, second variation came within 10% of self-consistent runs for 56 of the 58 of those that had both."}, "notes": ["These values belong to the calculated collinear order, which may well not be the real one, and another order would have others.", "Spin–orbit coupling is added to the collinear state by second variation. In r²SCAN the spin moments within atomic spheres are Mn ±4.57 μB. This calculation leaves out the U, so its moments and gap differ from the ground state's. Without spin–orbit coupling, and on a rough k-mesh, the gap is about 2.8 eV.", "With so heavy an element, second variation can be a third off a self-consistent result.", "The anisotropy is for 0 K, and includes the dipolar energy. We haven't tested the orbital moments against measurements.", "The remaining notes are on the crystal's structure and ground state.", "In our tests on five chlorides and bromides, the gap in r²SCAN with a U was up to 1.5 eV too narrow.", "With spin–orbit coupling a gap in r²SCAN+U+rVV10 is usually too narrow, so it needn't be nearer the real one than the gap without.", "r²SCAN+U+rVV10 can choose the wrong magnetic order, or give one to a crystal that really has none."], "caution": "The crystal's structure or ground state is in some doubt; see the notes after the results.", "values": {"anisotropy_constant_MJ_per_m3": 0.036, "anisotropy_energy_meV_per_magnetic_atom": 0.089, "easy_axis": "[0 1 −0.16]", "hard_axis": "[210]", "direction_is_clear_of_the_known_error": false, "orbital_moments_μB": {"spins along [0 1 −0.16]": {"Mn": 0.028}, "spins along [0 0.15 1]": {"Mn": 0.026}}}, "structure": {"cell": {"a": 7.744, "c": 7.7}, "sites": [["Rb", "1a", 0, 0, 0], ["Bi", "1d", "1/3", "2/3", 0.5], ["Mn", "1f", "2/3", "1/3", 0.5], ["I", "6l", 0.3797, 0.016, 0.2741]], "relaxed_in": "r²SCAN+U+rVV10 (U = 1.7 eV on Mn)", "starting_structure": "a calculated one from the Alexandria database"}, "ground_state": {"method": "r²SCAN+U+rVV10", "program": "dft", "energy_above_hull_meV_per_atom": 41, "magnetic_order": "antiferromagnetic"}, "notes_on_the_results": {"notes": ["In the calculated order, spins are opposed in all of the Mn–Mn pairs at 7.70 Å and in 2/3 at 7.74 Å. The real crystal's pattern can be another.", "The easiest direction comes out as [0 1 −0.16]. Spins along [0 0.15 1] cost 0.089 meV per magnetic atom more, and along [210], the hardest, 0.115. The barrier between the first two is K = 0.0356 MJ/m³, to within about 0.0004 from the k-points and their smearing. In our tests on insulators semilocal functionals have missed by as much as this K, so which direction is easiest is in some doubt. The order has less symmetry than the crystal, and this is for the domain whose spins are reversed by the shortest step along [110] and kept by that along b.", "In meV per magnetic atom, the energy along [0 0.15 1] less that along [0 1 −0.16] is made of +0.081 from spin–orbit coupling in second variation and +0.008 from the dipolar fields between the atoms (without a sample's shape). Half the change in each element's spin–orbit energy is Rb +0.000, Bi +0.037, Mn −0.036, I +0.090. That splits what two elements cause together equally between them, and would add up to the first part if second order were exact.", "Orbital moments are means over a site's atoms, projected on orthogonalised (Löwdin) atomic orbitals, in second variation, and positive where parallel to the atom's spin.", "The dipolar part is summed over the spin density of the run without spin–orbit coupling. It leaves out each atom's field on itself, taking an atom to be all the points that lie nearest to it.", "In its projected form, r²SCAN sees the spin density only along the direction that is being tested, so a tilt of the spins away from that direction has no exchange field.", "The finest k-mesh has 144 points, with a smearing of 0.05 eV. The directions are compared by their free energies at that smearing. The PAW data and the cutoff, of 528 eV, are the defaults of the DFT code.", "The remaining notes are on the crystal's structure and ground state.", "The spins lie 7.7 Å or more apart and hardly couple, so they would be paramagnetic at all but the lowest temperatures.", "The ground state's band edges weren't searched for again with spin–orbit coupling, so its gap with that may be too wide."]}, "run_times": {"this_property": ["r²SCAN single point (18 atoms, 18 k-points, spin-polarised): 1.7 min on 8 vCPUs (Intel Xeon).", "NumPy and SciPy, dipolar sum over the spin density: 22 s on 8 vCPUs (Intel Xeon).", "r²SCAN single point with force-theorem magnetic anisotropy, continued from the converged state, 2 runs (18 atoms, 18 k-points, spin-polarised): 1.9 min and 5.9 min (144-point k-mesh for the non-self-consistent bands) on 8 vCPUs (Intel Xeon).", "Together these used 79 vCPU-minutes."]}}